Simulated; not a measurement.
{"formula": "Ca2NbMoO6", "space_group": "P2_1/c", "property": "lattice thermal conductivity", "of": {"temperature_K": 300}, "method": {"name": "the phonons' Boltzmann equation with three-phonon, four-phonon and isotope scattering but none by spins, and wave-like tunnelling between branches, on forces from r²SCAN+U", "program": "The DFT code, phono3py 4.13 and FourPhonon 1.3, with our own scripts for the force constants", "known_error": "In our test of r²SCAN near 300 K on 44 crystals that are bonded in three dimensions, it lay typically 13% above single crystals' measured values and 50% above polycrystals', and one in ten was off by a factor of 2. None of those was a metal or a magnet, or held hydrogen."}, "notes": ["The crystal is taken as perfectly ordered, and any mixing of its elements on one kind of site, as in a solid solution, would usually lower the conductivity, and greatly if their masses differ widely.", "The conductivity is a mean over directions, for the perfect lattice as it is at 0 K, whether or not that survives to this temperature.", "The force constants were fitted to the forces in 70 randomly displaced supercells, with Born charges found by perturbation theory with PBEsol+U, on the crystal as relaxed in that, with a U of 4.38 eV on Mo.", "The forces are those of the antiferromagnetic state that was calculated, at 0 K. Heat that the spins carry is left out, and so is their scattering of phonons. That scattering would lower the lattice's part, above all where the spins are disordered. In our test at 300 K, MnF₂, MnO and MnTe, and NiO and Fe₂O₃ with a U, came out at 0.7 to 1.4 times their measured conductivities, but Cr₂O₃ at 3.4 times.", "The strongest bonds set the cubic forces' share, which says little of a loosely held atom.", "The carriers' medians are weighted by the heat that each mode carries, and that of the free path needn't be the product of the other two. These medians follow whichever modes still carry the heat, so more scattering can raise them.", "Branches are counted from the lowest at each wavevector.", "The phonons' mesh has 315 wavevectors, and a listed mode's share of the heat is that of all its equivalent wavevectors together. The modes nearest Γ also stand for the longer waves that the mesh misses, so their shares, and those of the lowest frequencies, depend on the mesh.", "Tunnelling between branches is in the conductivity, and is left out of the shares of the heat and of the medians.", "An element's sites are numbered in the order in which the structure lists them.", "The heat capacity and the diffusivity too are the vibrations' alone.", "Wavevectors q are in the reciprocal axes of the conventional cell.", "The remaining notes are on the crystal's structure and ground state.", "A non-collinear magnetic order, of which none was calculated, may be lower.", "The gap in r²SCAN+U may be too narrow, but a U on Mo or W can also open a gap in a crystal that is really a metal.", "r²SCAN+U can choose the wrong magnetic order, or give one to a crystal that really has none."], "caution": "The crystal's structure or ground state is in some doubt; see the notes after the results.", "values": {"conductivity_W_per_m_K": 6.0, "conductivity_by_axis_W_per_m_K": {"a": 6.0, "b": 5.7, "c": 6.1}, "isotopically_pure_conductivity_W_per_m_K": 6.0, "conductivity_in_100_nm_grains_W_per_m_K": 4.3, "conductivity_by_axis_within_one_100_nm_grain_W_per_m_K": {"a": 4.3, "b": 4.1, "c": 4.3}, "frequency_below_which_heat_is_carried_in_100_nm_grains_cm-1": {"50%": 90, "90%": 269}, "percent_of_heat_by_the_lowest_three_branches_in_100_nm_grains": 63, "lattice_thermal_diffusivity_mm2_per_s": 2.2, "isochoric_heat_capacity_MJ_per_m3_K": 2.67, "heat_carriers": {"median_free_path_nm": 38, "median_speed_km_per_s": 3.7, "median_lifetime_ps": 8.1, "percent_of_heat_capacity_that_carries_half_the_heat": 0.6}, "frequency_below_which_heat_is_carried_cm-1": {"50%": 79, "90%": 219}, "percent_of_heat_by_frequency_cm-1": {"0 to 50": 21, "50 to 100": 49, "100 to 150": 12, "150 to 200": 6, "200 to 250": 4, "250 to 300": 2, "300 to 350": 2, "over 350": 4}, "percent_of_heat_by_branch": {"1": 27, "2": 23, "3": 24, "4": 5, "5": 2, "6": 1, "7 to 60": 20}, "modes_that_carry_the_most_heat": [{"branch": 3, "at": "q = (1/9, 0, −1/45)", "equivalent_wavevectors": 2, "frequency_cm-1": 55, "speed_km_per_s": 7.0, "lifetime_ps": 21, "percent_of_heat": 3.3}, {"branch": 3, "at": "q = (0, 1/7, 0)", "equivalent_wavevectors": 2, "frequency_cm-1": 65, "speed_km_per_s": 7.5, "lifetime_ps": 14, "percent_of_heat": 3.2}, {"branch": 3, "at": "q = (0, 0, 1/5)", "equivalent_wavevectors": 2, "frequency_cm-1": 68, "speed_km_per_s": 7.7, "lifetime_ps": 14, "percent_of_heat": 2.8}, {"branch": 3, "at": "q = (1/9, 0, −2/9)", "equivalent_wavevectors": 2, "frequency_cm-1": 59, "speed_km_per_s": 7.1, "lifetime_ps": 16, "percent_of_heat": 2.8}, {"branch": 3, "at": "q = (0, 1/7, 1/5)", "equivalent_wavevectors": 4, "frequency_cm-1": 90, "speed_km_per_s": 7.1, "lifetime_ps": 8.6, "percent_of_heat": 2.7}, {"branch": 3, "at": "q = (1/9, 1/7, −2/9)", "equivalent_wavevectors": 4, "frequency_cm-1": 89, "speed_km_per_s": 7.0, "lifetime_ps": 8.6, "percent_of_heat": 2.6}, {"branch": 3, "at": "q = (1/9, 1/7, −1/45)", "equivalent_wavevectors": 4, "frequency_cm-1": 90, "speed_km_per_s": 7.2, "lifetime_ps": 7.9, "percent_of_heat": 2.5}, {"branch": 1, "at": "q = (1/9, 0, −1/45)", "equivalent_wavevectors": 2, "frequency_cm-1": 30, "speed_km_per_s": 4.3, "lifetime_ps": 40, "percent_of_heat": 2.4}], "heat_capacity_weighted_anharmonic_linewidth_percent_of_frequency": 2.0, "cubic_forces_at_classical_thermal_displacements_percent_of_harmonic": 15, "four_phonon_percent_of_heat_carrying_phonons_scattering": 10, "tunnelling_percent_of_conductivity": 10}, "structure": {"cell": {"a": 5.483, "b": 5.678, "c": 9.6, "beta": 125.04}, "sites": [["Ca", "4e", 0.2392, 0.0534, 0.7522], ["Nb", "2a", 0, 0, 0], ["Mo", "2d", 0.5, 0, 0.5], ["O", "4e", 0.1351, 0.211, 0.4447], ["O", "4e", 0.2457, 0.6932, 0.4521], ["O", "4e", 0.3414, 0.0365, 0.2422]], "relaxed_in": "r²SCAN+U (U = 2.7 eV on Mo)", "starting_structure": "a guess, made by putting other elements into a known structure and scaling its cell"}, "ground_state": {"method": "r²SCAN+U", "program": "dft", "energy_above_hull_meV_per_atom": 0, "magnetic_order": "antiferromagnetic"}, "notes_on_the_results": {"notes": ["The conductivity would be 11% higher without four-phonon scattering, and unchanged in the relaxation-time approximation.", "Our own correction for the longest sound waves, which phono3py's mesh samples poorly, gives 16% of the conductivity.", "The grains' walls are taken to scatter every phonon. The conductivity in grains includes 0.57 W/(m K) of tunnelling, which was calculated again with the walls' scattering added to the modes' widths. The values by axis within one grain include tunnelling.", "Tunnelling isn't calculated again for the mean values without four-phonon scattering and with one isotope of each element, but is held at 0.57 W/(m K).", "By the fitted force constants, the lowest optical mode at Γ is 107 cm⁻¹, with 34% of its kinetic energy on Nb, 27% on O (14% on O2 and 11% on O1), 21% on Ca and 19% on Mo; and the lowest mode of the waves that double the cell, at q = (0, 0, 1/2), is 72 cm⁻¹, moving the atoms mostly along a, with 28% of its kinetic energy on Nb, 27% on O (11% on O2), 26% on Mo and 20% on Ca. A mode can be low because its atoms are heavy, so these shares needn't show which atom is held most loosely.", "A separate calculation of its harmonic spectrum, by frozen waves, found no imaginary mode at its own wavevectors.", "The remaining notes are on the crystal's structure and ground state.", "In rougher runs, whose k-points may differ, another magnetic order lies only 0.5 meV per Mo above the one that is given, and has a gap in r²SCAN+U that is about 0.3 eV wider."]}, "run_times": {"this_property": ["Drawing of randomly displaced supercells: 3 s on 4 vCPUs (AMD EPYC).", "r²SCAN+U single point, 74 runs (spin-polarised): from 18 s (60 atoms, 2×2×2 k-mesh) to 4.0 min (100 atoms, 2×2×2 k-mesh) on 16 vCPUs (Intel Xeon), summing to 80 min.", "PBEsol+U single point (20 atoms, 36 k-points, spin-polarised): 20 s on 4 vCPUs (Intel Xeon).", "PBEsol+U single point (20 atoms, 160 k-points, spin-polarised): 31 s on 16 vCPUs (Intel Xeon).", "PBEsol+U relaxation (20 atoms, 36 k-points, spin-polarised, 6 steps): 21 s on 16 vCPUs (Intel Xeon).", "PBEsol+U single point with band energies, 2 runs (20 atoms, 160 k-points, spin-polarised): 31 s (bands at 59 k-points) and 43 s (bands at 146 k-points) on 16 vCPUs (Intel Xeon).", "PBEsol+U DFPT permittivity and Born charges with their ground state (20 atoms, 72 k-points, further k-points of its own for the field's response, spin-polarised): 2.5 min on 16 vCPUs (Intel Xeon).", "phono3py and FourPhonon, phonon Boltzmann transport with three-phonon scattering and randomly sampled four-phonon processes, after a fit of force constants to given forces (20 atoms, 315 three-phonon q-points): 5.1 min on 16 vCPUs (Intel Xeon).", "Together these used 24 vCPU-hours."]}}